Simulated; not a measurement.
{"formula": "CdSe0.625Te0.375", "space_group": "P6_3mc", "property": "random alloy", "of": {"alloy": "CdSe1-xTex", "x": 0.375}, "method": {"name": "r²SCAN+rVV10 on a special quasirandom cell of 80 atoms, at 0 K and without the entropy of mixing; the gap is HSE06's without spin–orbit coupling, self-consistent on one k-point, plus what a dense mesh adds in the end members, and with degenerate band edges averaged", "program": "The DFT code, and icet 4.0 for the arrangement", "known_error": "In our tests on 14 alloys of tetrahedral semiconductors, the gap (with spin–orbit coupling, where that was calculated) was on average 0.2 eV narrower than the measured one (mostly at low temperature); outside the nitrides the bowing was on average 0.1 eV off, and usually too small; and six alloys' interaction parameters lay on average 0.03 eV from those fitted to phase diagrams, usually above."}, "notes": ["The distances are means over each shared site's 4 nearest atoms.", "The formation energy is relative to hcp Cd, trigonal Se and trigonal Te.", "Our list of phases has no other structure of this formula, so none was compared."], "structure": {"cell": {"a": 4.42, "c": 7.236}, "sites": [["Cd", "2b", "1/3", "2/3", 0], [{"Se": 0.625, "Te": 0.375}, "2b", "1/3", "2/3", 0.3749]], "relaxed_in": "r²SCAN+rVV10", "starting_structure": "one between the relaxed CdSe and CdTe, both begun in the structure of CdSe, which is a measured one from the Crystallography Open Database"}, "values": {"band_gap_eV": 1.45, "band_gap_with_spin_orbit_eV": 1.26, "gap_type": "direct", "valence_top_at": "Γ", "conduction_bottom_at": "Γ", "bowing_at_this_x_eV": 0.64, "bowing_with_spin_orbit_eV": 0.72, "end_members_gaps_in_this_structure_eV": {"CdSe": 1.58, "CdTe": 1.61}, "mixing_energy_meV_per_atom": 10.6, "interaction_parameter_eV_per_shared_site": 0.091, "formation_energy_eV_per_atom": -0.636, "density_g_per_cm3": 5.69, "volume_Å3_per_atom": 30.6, "volume_above_vegards_law_percent": -0.2, "mean_nearest_neighbour_distances_Å": {"Cd–Se": 2.66, "Cd–Te": 2.8}}, "ground_state": {"method": "r²SCAN+rVV10", "program": "dft", "energy_above_hull_meV_per_atom": 11}, "notes_on_the_results": {"notes": ["The gap with spin–orbit coupling is HSE06's, less the 0.19 eV that the coupling takes from r²SCAN+rVV10's gap in this cell.", "The structure is the supercell's average, in CdSe's symmetry, and the atoms lie up to 0.24 Å from its sites. A learned potential took the relaxation's first steps, and DFT finished it."]}, "run_times": {"this_property": ["r²SCAN+rVV10 single point, 6 runs (4 atoms): from 5 s (320 k-points) to 16 s (108 k-points, spin-polarised) on 4 vCPUs, summing to 57 s.", "r²SCAN+rVV10 relaxation, 2 runs (4 atoms): 16 s (108 k-points, 4 steps) and 21 s (75 k-points, 7 steps) on 4 vCPUs.", "r²SCAN+rVV10 relaxation (80 atoms, 2×2×2 k-mesh, 4 steps): 8.9 min on 16 vCPUs (AMD EPYC).", "r²SCAN+rVV10 single point with band energies, 6 runs (4 atoms): from 3 s (75 k-points, bands at 3 k-points) to 8 s (108 k-points, bands at 64 k-points) on 4 vCPUs, summing to 35 s.", "r²SCAN+rVV10 single point with band energies (80 atoms, 1 k-point, bands at 1 k-point): 3.1 min on 16 vCPUs (AMD EPYC).", "The learned potential PET-MAD, first guess at the structure, which DFT may not use (4 atoms): 13 s on 4 vCPUs (Intel Xeon).", "The learned potential PET-MAD, relaxations of the shaken end members, with the choice of their supercell (80 atoms): 26 s on 4 vCPUs (Intel Xeon).", "HSE06 single point with band energies, 4 runs (4 atoms, bands at 1 k-point): from 17 s to 44 s (both of those: 20 k-points) on 16 vCPUs, summing to 1.9 min.", "icet and the learned potential PET-MAD, search for a special quasirandom structure, and its relaxation to start DFT from (80 atoms): 26 s on 4 vCPUs (Intel Xeon).", "r²SCAN+rVV10+SOC single point with band energies, 2 runs (4 atoms, 20 k-points, bands at 1 k-point): 15 to 19 s each on 4 vCPUs (AMD EPYC).", "r²SCAN+rVV10+SOC single point with band energies (80 atoms, 1 k-point, bands at 1 k-point): 11 min on 32 vCPUs (AMD EPYC).", "HSE06 single point with unfolded bands (80 atoms, 1 k-point, bands at 1 k-point): 11 min on 32 vCPUs (AMD EPYC).", "Together these used 16 vCPU-hours.", "Its runs, timed or not, include those on its pure end members."]}}